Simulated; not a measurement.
{"material": "amorphous SiO₂/largely crystalline HfO₂ with an oxide layer of 75% Dy and 25% Ta", "family": "dipole layers between amorphous silica and largely crystalline hafnia", "design": {"dopant": "Dy", "codopant": "Ta", "share": 25}, "added_cations_1e14_per_cm2": {"Dy": 5.44, "Ta": 1.81}, "method": "Learned potentials made this structure. NEP89 quenched the two films, and PET-MAD relaxed them, and then, with every mass set to 25 u, melted the middle of the stack at 5000 K, held it at 3200 K for 4.5 ps, cooled it to 1400 K in 9 ps and then to 100 K, and relaxed it. r²SCAN in our DFT code at 500 eV (PAW, Γ point, dipole correction) then relaxed it for up to 12 steps, towards 0.12 eV/Å. Atoms tagged 0 stayed where the potentials put them, and those tagged 2 moved as one body. The undoped stacks' and crystalline oxides' values were calculated beforehand in our DFT code, with the same PAW files. A threshold shift is the vacuum step of a blank, which is the same stack with a layer of HfO₂, less this stack's. The learned potential is poor for open 4f shells, so it melted Y in place of Dy, and only the DFT relaxation tells the two apart. There Dy is trivalent, with its 4f electrons held in the core, so their levels are left out of the gap.", "check_against_measurements": "This method missed its check: for six elements, differences between mean shifts were 0.32 V off, where 0.25 was allowed and predicting no change gives 0.44. That supports a large change's direction, and not its size. The other quantities are unchecked. Measured with Dy alone, in other stacks: about −0.25 V from a 1 nm cap, of which an unknown share reached the interface (Van Elshocht et al., Journal of Vacuum Science and Technology B 27, 209, 2009).", "limits": "There is no silicon channel, gate metal or fixed charge, and the layer was put at the interface by hand. The potentials have no explicit long-range electrostatics. PET-MAD's energies favour large dipoles more than r²SCAN's do, so it probably exaggerates differences between layers. The slab's free faces can set its gap. The melt's height is fixed by an assumed volume for each oxide, which the added thickness mostly repeats.", "note": "This is one small glass. Its step scatters from glass to glass by 0.6 to 1.2 V, depending on the layer, so only the mean of many is a prediction. A state's shares are as our DFT code divides it among the atoms, and another division would give other shares.", "caution": "Some of these results are doubtful; see the notes after them.", "zero_of_the_shifts": "The blank only adds HfO₂ to HfO₂, which should shift nothing, yet its vacuum step lies 0.26 ± 0.05 V from that of the stack with no layer, for an unknown cause. So the zero of these shifts is unsure by about that much, and those from the blank were mostly more negative than the measured ones.", "threshold_shift_of_all_cells_V": {"mean": -0.302, "standard_error": 0.072, "cells": 127, "mean_from_the_stack_with_no_layer": -0.039}, "r2SCAN": {"vacuum_step_hafnia_less_silica_eV": -1.559, "slab_gap_eV": 4.116, "highest_filled_state_shares": {"O": 0.96, "Si": 0.03, "Hf": 0.0, "Dy": 0.01, "Ta": 0.0}, "lowest_empty_state_shares": {"O": 0.4, "Si": 0.0, "Hf": 0.6, "Dy": 0.0, "Ta": 0.0}, "threshold_shift_V": 0.17, "largest_force_left_eV_per_angstrom": 0.078, "dopants": {"Dy": {"effective_coordination_number": 5.52, "oxygen_bond_angstrom": 2.278, "share_of_its_oxygens_on_Si": 0.56, "share_of_its_oxygens_on_Hf": 0.32}, "Ta": {"effective_coordination_number": 4.95, "oxygen_bond_angstrom": 1.932, "share_of_its_oxygens_on_Si": 0.09, "share_of_its_oxygens_on_Hf": 0.55}}, "Si_O_Si_bridges": 41, "oxygens_on_one_Si": 14, "O_O_bonds": 0}, "structure_from_the_learned_potentials": {"cell_angstrom": [10.5, 10.5, 29.0], "elements": "O O O Si O O Si Si O O O O O O Si O O Si Si O O O Si O O Si Si Si Si O O O Si Si O O O O O O O O O Si O Si O O O O O O Si Si Si O Si O Si O Si O O Si O Si Si O O O O O O O Hf O O O Hf O O O Hf O O O O Hf Hf Hf O Hf Hf Hf O Hf Hf O Hf O Hf Hf O O O Hf Hf O O O O O Hf O O O Hf O O O Hf Hf O Hf O Hf Hf O O O O O O O O O Hf O O O O O O O Dy Dy O O O Ta O O Dy O Dy O O O O O O Dy O O Dy Ta", "tags": "0010101110110011100001100000111101010111100011001100110001111111000011002121222112111212221121211121112122122111121222122221211111122211222212121111111111111111111111", "positions_angstrom": [[1.993, 1.491, 8.873], [4.124, 2.274, 7.476], [1.623, 7.456, 11.917], [9.264, 4.665, 5.952], [8.701, 9.37, 10.512], [5.684, 2.677, 5.445], [4.454, 10.195, 9.58], [4.06, 2.685, 10.93], [8.136, 1.238, 10.115], [8.797, 4.752, 7.507], [7.706, 8.033, 12.627], [0.926, 5.903, 9.924], [2.145, 7.383, 7.936], [10.11, 0.345, 8.629], [6.708, 4.321, 11.053], [4.706, 0.449, 13.138], [3.444, 3.584, 9.721], [0.971, 0.713, 7.866], [4.201, 2.12, 5.87], [4.209, 0.537, 5.508], [8.827, 8.846, 5.962], [3.152, 2.689, 12.233], [8.652, 10.433, 9.276], [0.707, 1.694, 6.583], [6.186, 9.282, 5.941], [2.077, 8.446, 6.704], [9.853, 7.606, 6.272], [4.667, 9.713, 6.329], [4.74, 7.697, 14.146], [5.372, 6.206, 14.143], [7.941, 3.434, 11.667], [6.706, 4.412, 9.429], [0.854, 7.152, 8.901], [8.962, 2.466, 10.771], [7.365, 2.613, 7.576], [5.336, 3.594, 11.526], [4.688, 10.034, 7.918], [5.624, 9.756, 10.612], [3.216, 9.208, 9.999], [0.774, 8.502, 9.814], [3.16, 7.681, 14.691], [10.065, 7.369, 7.898], [2.804, 2.816, 5.298], [7.881, 3.848, 8.493], [9.756, 9.613, 13.047], [8.137, 10.129, 16.709], [1.689, 9.894, 7.308], [1.978, 3.761, 7.574], [0.686, 5.0, 12.622], [6.902, 5.78, 11.66], [3.549, 8.567, 6.028], [7.71, 10.076, 7.965], [5.592, 9.919, 12.277], [0.588, 6.144, 11.532], [2.926, 2.761, 8.443], [8.186, 3.61, 5.279], [1.425, 3.113, 6.189], [7.156, 10.371, 12.546], [8.146, 6.53, 12.417], [6.748, 2.992, 14.039], [8.436, 9.43, 12.163], [8.224, 0.939, 15.807], [4.926, 8.452, 12.722], [1.911, 8.832, 10.902], [9.304, 6.249, 5.535], [7.235, 2.443, 5.953], [7.643, 9.903, 6.354], [7.726, 0.898, 5.663], [9.148, 3.414, 9.469], [9.492, 6.555, 11.505], [0.268, 4.088, 5.618], [0.856, 7.983, 5.72], [8.358, 4.807, 23.669], [3.722, 8.281, 19.94], [1.813, 3.054, 23.293], [1.048, 4.946, 16.578], [8.355, 1.308, 23.664], [0.342, 10.055, 21.907], [9.728, 8.304, 22.194], [6.695, 6.464, 17.81], [6.904, 10.156, 17.784], [0.34, 3.056, 21.905], [3.004, 6.421, 19.56], [1.418, 6.933, 18.369], [1.752, 1.382, 19.855], [3.065, 10.062, 21.709], [6.94, 4.753, 19.688], [1.814, 10.055, 23.295], [1.814, 6.554, 23.288], [7.065, 6.555, 23.296], [1.737, 9.982, 11.972], [2.987, 3.011, 19.578], [4.48, 8.307, 22.191], [2.997, 10.127, 19.47], [3.108, 8.307, 23.661], [7.967, 9.932, 19.668], [7.909, 6.625, 19.532], [9.482, 8.36, 19.818], [7.061, 3.054, 23.293], [9.508, 1.246, 20.075], [8.144, 3.025, 19.611], [0.096, 4.928, 18.397], [0.665, 1.306, 23.721], [3.849, 6.085, 17.701], [3.108, 4.804, 23.659], [9.728, 1.305, 22.193], [0.314, 1.233, 18.508], [5.917, 8.309, 23.721], [5.59, 3.054, 21.903], [6.906, 8.31, 19.922], [9.753, 3.053, 18.285], [5.999, 4.436, 16.075], [5.534, 1.286, 18.226], [3.067, 6.557, 21.705], [1.73, 4.627, 19.537], [5.593, 6.557, 21.906], [4.475, 1.304, 22.193], [0.667, 4.808, 23.719], [9.375, 10.281, 17.878], [8.316, 10.056, 21.71], [7.063, 10.055, 23.293], [9.726, 4.806, 22.194], [8.358, 8.305, 23.667], [5.613, 4.748, 18.084], [0.667, 8.302, 23.72], [2.406, 6.499, 16.284], [10.39, 8.294, 17.766], [6.97, 1.278, 19.785], [3.008, 4.892, 15.164], [1.262, 9.784, 18.433], [9.428, 4.875, 20.089], [8.315, 6.555, 21.711], [0.342, 6.555, 21.899], [5.916, 4.805, 23.718], [3.448, 2.395, 15.056], [6.971, 2.967, 17.894], [4.479, 4.805, 22.189], [5.914, 1.305, 23.72], [3.061, 3.051, 21.706], [3.107, 1.307, 23.669], [4.256, 4.83, 20.022], [8.312, 3.059, 21.709], [3.998, 10.485, 17.786], [5.594, 10.056, 21.9], [4.164, 0.172, 15.26], [1.558, 1.422, 12.905], [5.673, 1.475, 16.213], [1.719, 2.443, 17.486], [4.306, 1.271, 10.125], [7.238, 2.742, 15.796], [2.009, 0.06, 14.631], [8.825, 3.694, 15.669], [1.098, 8.8, 13.935], [8.553, 8.611, 16.292], [7.091, 6.796, 15.667], [4.27, 1.27, 20.041], [0.728, 2.801, 14.533], [4.342, 3.05, 18.122], [10.118, 2.216, 11.853], [5.582, 8.516, 15.285], [8.398, 5.85, 13.867], [4.793, 4.002, 14.043], [0.842, 7.846, 16.014], [9.344, 6.486, 17.971], [9.473, 3.878, 13.578], [1.989, 3.304, 15.776]]}, "structure_after_r2SCAN": {"cell_angstrom": [10.5, 10.5, 29.0], "elements": "O O O Si O O Si Si O O O O O O Si O O Si Si O O O Si O O Si Si Si Si O O O Si Si O O O O O O O O O Si O Si O O O O O O Si Si Si O Si O Si O Si O O Si O Si Si O O O O O O O Hf O O O Hf O O O Hf O O O O Hf Hf Hf O Hf Hf Hf O Hf Hf O Hf O Hf Hf O O O Hf Hf O O O O O Hf O O O Hf O O O Hf Hf O Hf O Hf Hf O O O O O O O O O Hf O O O O O O O Dy Dy O O O Ta O O Dy O Dy O O O O O O Dy O O Dy Ta", "tags": "0010101110110011100001100000111101010111100011001100110001111111000011002121222112111212221121211121112122122111121222122221211111122211222212121111111111111111111111", "positions_angstrom": [[1.993, 1.491, 8.873], [4.124, 2.274, 7.476], [1.678, 7.44, 11.859], [9.264, 4.665, 5.952], [8.646, 9.339, 10.498], [5.684, 2.677, 5.445], [4.455, 10.193, 9.542], [4.125, 2.688, 10.872], [8.16, 1.225, 10.139], [8.797, 4.752, 7.507], [7.74, 7.985, 12.657], [0.955, 5.882, 9.894], [2.145, 7.383, 7.936], [10.11, 0.345, 8.629], [6.766, 4.328, 11.024], [4.496, 0.246, 12.961], [3.466, 3.593, 9.702], [0.971, 0.713, 7.866], [4.201, 2.12, 5.87], [4.209, 0.537, 5.508], [8.827, 8.846, 5.962], [3.244, 2.718, 12.194], [8.651, 10.422, 9.275], [0.707, 1.694, 6.583], [6.186, 9.282, 5.941], [2.077, 8.446, 6.704], [9.853, 7.606, 6.272], [4.667, 9.713, 6.329], [4.676, 7.523, 13.963], [5.307, 6.037, 13.961], [8.012, 3.454, 11.635], [6.716, 4.425, 9.407], [0.854, 7.152, 8.901], [9.02, 2.454, 10.743], [7.365, 2.613, 7.576], [5.4, 3.584, 11.461], [4.688, 10.034, 7.918], [5.626, 9.675, 10.514], [3.192, 9.25, 9.97], [0.75, 8.496, 9.804], [3.11, 7.543, 14.531], [10.065, 7.369, 7.898], [2.804, 2.816, 5.298], [7.881, 3.848, 8.493], [9.67, 9.678, 13.017], [8.034, 9.916, 16.446], [1.689, 9.894, 7.308], [1.978, 3.761, 7.574], [0.75, 4.998, 12.601], [6.965, 5.803, 11.571], [3.549, 8.567, 6.028], [7.71, 10.076, 7.965], [5.504, 9.779, 12.167], [0.651, 6.127, 11.498], [2.926, 2.761, 8.443], [8.186, 3.61, 5.279], [1.425, 3.113, 6.189], [7.029, 10.282, 12.52], [8.203, 6.504, 12.364], [6.637, 2.755, 13.804], [8.364, 9.42, 12.146], [8.13, 0.726, 15.551], [4.891, 8.272, 12.539], [1.908, 8.83, 10.862], [9.304, 6.249, 5.535], [7.235, 2.443, 5.953], [7.643, 9.903, 6.354], [7.726, 0.898, 5.663], [9.165, 3.394, 9.436], [9.567, 6.576, 11.494], [0.268, 4.088, 5.618], [0.856, 7.983, 5.72], [8.222, 4.561, 23.385], [3.607, 8.05, 19.68], [1.678, 2.808, 23.009], [0.938, 4.781, 16.313], [8.22, 1.062, 23.381], [0.206, 9.81, 21.624], [9.593, 8.059, 21.91], [6.592, 6.219, 17.555], [6.796, 9.94, 17.516], [0.204, 2.811, 21.622], [2.885, 6.19, 19.289], [1.328, 6.748, 18.103], [1.626, 1.128, 19.633], [2.929, 9.816, 21.426], [6.812, 4.513, 19.438], [1.678, 9.81, 23.011], [1.679, 6.308, 23.005], [6.929, 6.309, 23.013], [1.647, 9.965, 11.919], [2.845, 2.78, 19.288], [4.344, 8.061, 21.908], [2.882, 9.892, 19.203], [2.973, 8.061, 23.377], [7.849, 9.694, 19.39], [7.802, 6.374, 19.257], [9.372, 8.123, 19.557], [6.925, 2.809, 23.01], [9.383, 0.991, 19.804], [8.015, 2.788, 19.339], [-0.028, 4.659, 18.116], [0.53, 1.06, 23.437], [3.753, 5.875, 17.456], [2.973, 4.559, 23.376], [9.592, 1.06, 21.91], [0.203, 0.992, 18.283], [5.781, 8.063, 23.438], [5.454, 2.808, 21.62], [6.805, 8.066, 19.627], [9.627, 2.799, 18.03], [5.881, 4.179, 15.838], [5.428, 1.071, 17.979], [2.931, 6.311, 21.422], [1.601, 4.426, 19.272], [5.457, 6.311, 21.623], [4.34, 1.059, 21.91], [0.532, 4.562, 23.435], [9.264, 10.05, 17.617], [8.18, 9.81, 21.426], [6.928, 9.81, 23.01], [9.59, 4.56, 21.91], [8.223, 8.06, 23.383], [5.492, 4.523, 17.829], [0.532, 8.057, 23.436], [2.304, 6.334, 16.06], [10.276, 8.065, 17.516], [6.845, 1.035, 19.541], [2.984, 4.703, 15.03], [1.152, 9.562, 18.176], [9.301, 4.636, 19.804], [8.179, 6.31, 21.427], [0.207, 6.309, 21.616], [5.78, 4.559, 23.434], [3.348, 2.173, 14.822], [6.844, 2.73, 17.654], [4.344, 4.559, 21.906], [5.778, 1.059, 23.436], [2.926, 2.805, 21.423], [2.971, 1.061, 23.386], [4.127, 4.58, 19.742], [8.176, 2.813, 21.426], [3.896, 10.246, 17.525], [5.459, 9.811, 21.617], [4.082, -0.092, 15.119], [1.694, 1.366, 12.893], [5.571, 1.256, 15.969], [1.63, 2.316, 17.383], [4.357, 1.271, 10.089], [7.137, 2.517, 15.538], [1.917, -0.082, 14.589], [8.708, 3.51, 15.488], [0.964, 8.741, 13.806], [8.443, 8.392, 16.042], [7.03, 6.638, 15.455], [4.143, 1.047, 19.755], [0.696, 2.662, 14.457], [4.208, 2.828, 17.825], [10.206, 2.223, 11.794], [5.522, 8.357, 15.09], [8.419, 5.751, 13.78], [4.715, 3.828, 13.846], [0.726, 7.652, 15.77], [9.247, 6.243, 17.702], [9.543, 3.815, 13.488], [1.992, 3.135, 15.659]]}, "notes_on_the_results": {"known_limit": "Where our DFT code holds a lanthanide's 4f shell in the core, it uses pslibrary's PAW files with an added f projector. That projector was set by agreement with VASP, so a repeat in VASP isn't wholly independent. "}, "run_times": ["melt and quench of 2 cells with the learned potential PET-MAD, 64 runs (166 atoms): 2,088 to 6,981 s each on 4 vCPUs (AMD EPYC, Intel Xeon).", "r²SCAN relaxation in our DFT code, 127 runs (166 atoms): 126 to 1,321 s each on 16 vCPUs (AMD EPYC, Intel Xeon).", "HSE06 single point in our DFT code, 4 runs (166 atoms): 553 to 970 s each on 16 vCPUs (AMD EPYC, Intel Xeon)."]}